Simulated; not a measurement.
{"defect": "interstitial Zn", "place": "4.0 Å into the amorphous Al₂O₃ from interface 1, amorphous InGaZn₄O₇ under amorphous Al₂O₃", "stack": "amorphous Al₂O₃ on amorphous InGaZn₄O₇", "series": ["interstitial Zn in a stack of amorphous Al₂O₃ on amorphous InGaZn₄O₇, by its depth at interface 1, amorphous InGaZn₄O₇ under amorphous Al₂O₃"], "model": "The clean cell has 273 atoms and is 11.0 × 11.0 Å in the plane. It repeats 14 Å of amorphous InGaZn₄O₇ and 11 Å of amorphous Al₂O₃, with no vacuum. The periodic stack has 14 Å of amorphous InGaZn₄O₇ and 11 Å of amorphous Al₂O₃, with two abrupt interfaces and no hydrogen. Both glasses were melted and quenched together, with walls to keep their cations from mixing, on the learned potential NEP89, and then annealed on the learned potential PET-MAD, while a restraint kept the layers from polarising along the normal. This one was chosen from 10 that r²SCAN relaxed, by their energies, gaps, built-in fields and odd coordinations. r²SCAN aged it by keeping whichever of 490 local disturbances lowered it, and relaxed its atoms and its period at a fixed area. The disorder of so small a cell leaves a built-in field of about 0.6 V/nm in the amorphous Al₂O₃, in r²SCAN. It is one model of many possible local structures.", "method": "Plane-wave PAW DFT in our DFT code, with waves that fade out about a cutoff of 510 eV and end at 561, the one k-point (¼, ¼, ¼) and 0.01 eV of Gaussian smearing. The meta-GGA r²SCAN and the screened hybrid HSE06 each relaxed all the atoms, at a fixed lattice. The learned potential PET-MAD, which knows no charge, relaxed 84 starts near this site and proposed 32 forms. Rough neutral single points, and then the relaxed states' orbitals, suggested which charges could be stable with the Fermi level between about -0.2 and 4.1 eV on HSE06's scale below. No charge past ±4 was tried, nor past ±2 in a cell that differs from the clean one only by an O atom or an added H. r²SCAN relaxed the likeliest forms, and some that were built by rule, with the charge +2, +1 or 0. In each charge that it held, it also relaxed any new form among the lowest two that another learned potential found from those forms and 32 or more distortions. That search had two rounds, whose starts and forms are counted together, repeats included. The second had more and other distortions, and handed up to twice as many forms to r²SCAN. HSE06 relaxed the lowest of them and further starts, with the charge +2 or +1. Each charge's lowest state was then solved again, in every functional, with a free spin and a search for lower electronic states. A charge counts only if it stays at the defect. Its periodic images are removed by this study's own solution of Komsa and Pasquarello's model, with a Gaussian charge and a fitted dipole between layers of calculated permittivity, lined up at the far atoms. As a check, HSE06 relaxed each state again in a cell of twice the area, without that search. A layer's band edges are calculated apart, in the same functional on a k-mesh, and lined up by the potential at its inner atoms. They are the bulk material's, and lack a thin layer's confinement, though a monolayer's are those of the lone sheet. A crystal's have r²SCAN's shift from spin–orbit coupling, which nothing else has, and a glass's lie in the tails of its bands. No energy has vibrations or temperature.", "known_errors": "Against 10 measured levels of dangling bonds at Si and SiC under SiO₂, HSE06 was 0.58 eV off on average (28% of the gap). That failed our check, as it did no better between like cases than predicting no change. On Si its +1/0 levels were on average 0.31 eV too low (28%), and its 0/−1 levels 0.13 eV too high (12%). On SiC those of a C adatom over a second-layer C, which may not be the measured centre, were 2.01 eV too high (62%). Against 46 measured levels of main-group defects in bulk crystals, placed in the middle of such stacks' channels, HSE06 gave a value for 43, and was 0.13 eV off on average (7% of the gap). That missed our marks, but beat predicting no change between like cases. Against 24 measured levels of transition metals placed likewise, HSE06 was 0.18 eV off on average (13% of the gap). That passed our check. Against 9 measured levels in insulators, which are less surely assigned, HSE06 gave a value for 7, and was 0.54 eV off on average (8% of the insulator's calculated gap), mostly too low. That missed our marks, but beat predicting no change between like cases. Against 36 measured valence offsets at insulators, HSE06 was 0.73 eV off on average (36% of their size), mostly too low. That missed our marks, but beat predicting no change between like cases. HSE06's isotropic hyperfine couplings were a median of 22% from 9 measured ones. That missed our marks, but beat predicting no change between like cases. A 4×4 k-mesh moved r²SCAN's formation energies of seven defects by up to 0.03 eV (about 1%) in a stack on Si that is 12 Å wide, and a Si vacancy's by 0.18 eV (about 5%) in one of 11 Å. The search for forms had one round unless the method says two, and it can miss a lower one, above all in a glass. After one round, a harder search put some charge over 0.1 eV lower in r²SCAN in 18 of 70 random defects, by 0.55 eV on average (19% of those formation energies) and up to 1.3. After two, a third round did so in 8 of 50 others, by 0.47 eV on average (23% of those formation energies) and up to 1.0. A state with fewer than two unpaired electrons had our DFT code's light search for lower electronic states, and its standard one lowered none of 180 such states. In 139 defects, VASP's r²SCAN levels on the same structures differed by 0.02 eV on average (0.8% of the first layer's HSE06 gap).", "notes": ["A cell of twice the area moves HSE06's energy of charge +2 by +0.30 eV, so the values aren't converged to better than that.", "None of the other charges that were tried gave HSE06 a deep level in that range. This cell can't show a shallow level.", "The defect may have further levels in its own layer's wider gap, since a charge whose orbital lies in the bands of amorphous InGaZn₄O₇ can't be kept on it here."], "conventions": "Edges, levels and orbitals count from each functional's own valence edge of amorphous InGaZn₄O₇, where that layer comes nearest to the defect. A formation energy has the Fermi level there, and exchanges atoms with hcp Zn. A solid element has its r²SCAN structure, a dense k-mesh, and no spin unless it's Cr, Mn, Fe, Co or Ni. A hybrid's energy for a metal is a doubtful zero, as the program often warned there of an unstable state, and its search lowered Co and Ni by 0.1 to 0.3 eV an atom. Atoms keep their numbers in the clean stack. The near atoms' places count from the defect's centre, with z across the layers. Each is at its periodic image nearest that, so a bond may cross the cell's edge. An IAO charge is an atom's charge in our DFT code's intrinsic atomic orbitals.", "band_edges_eV": {"HSE06": {"amorphous InGaZn₄O₇": {"valence": 0.0, "conduction": 2.47}, "amorphous Al₂O₃": {"valence": -0.08, "conduction": 5.36}}, "HISS": {"amorphous InGaZn₄O₇": {"valence": 0.0, "conduction": 3.4}, "amorphous Al₂O₃": {"valence": -0.17, "conduction": 6.34}}, "TASK": {"amorphous InGaZn₄O₇": {"valence": 0.0, "conduction": 2.25}, "amorphous Al₂O₃": {"valence": -0.22, "conduction": 5.89}}, "r²SCAN": {"amorphous InGaZn₄O₇": {"valence": 0.0, "conduction": 1.32}, "amorphous Al₂O₃": {"valence": -0.11, "conduction": 4.26}}}, "lowest held charges as the Fermi level rises through the gap of amorphous InGaZn₄O₇": {"HSE06": ["+2"], "HISS": ["+2"], "TASK": ["+2"], "r²SCAN": ["+2"]}, "charge_states": [{"charge": "+2", "formation_energy_eV": {"HSE06": -4.97, "HISS": -6.34, "r²SCAN": -3.21}, "in_HSE06": {"net_spin_moment_mu_B": 0, "atoms": [{"atom": "Zn274", "bonds_angstrom": {"O207": 1.983, "O261": 2.033, "O101": 2.08, "O256": 2.116, "O216": 2.267}, "iao_charge": 1.58}, {"atom": "Ga9", "bonds_angstrom": {"O258": 1.794, "O247": 1.844, "O77": 1.854, "O237": 1.906}, "bond_angles_degrees": [102.1, 102.8, 107.3, 108.7, 114.7, 120.7], "iao_charge": 1.08, "iao_charge_in_the_clean_stack": 1.06}, {"atom": "O104", "bonds_angstrom": {"Al186": 1.725, "Zn38": 1.826, "Zn24": 2.124}, "bond_angles_degrees": [86.2, 127.5, 142.2], "iao_charge": -1.11, "iao_charge_in_the_clean_stack": -1.06}, {"atom": "Zn24", "bonds_angstrom": {"O203": 1.922, "O255": 1.988, "O237": 2.014, "O104": 2.124}, "bond_angles_degrees": [87.0, 93.9, 95.0, 106.4, 129.2, 153.4], "iao_charge": 1.54, "iao_charge_in_the_clean_stack": 1.56}, {"atom": "O247", "bonds_angstrom": {"Al157": 1.768, "Al186": 1.828, "Ga9": 1.844}, "bond_angles_degrees": [111.5, 112.8, 135.1], "iao_charge": -0.88, "iao_charge_in_the_clean_stack": -0.96}, {"atom": "Zn38", "bonds_angstrom": {"O104": 1.826, "O118": 1.888, "O102": 1.975}, "bond_angles_degrees": [89.8, 105.6, 162.3], "iao_charge": 1.51, "iao_charge_in_the_clean_stack": 1.51}, {"atom": "O269", "bonds_angstrom": {"Al192": 1.754, "Al146": 1.794, "Zn48": 1.963}, "bond_angles_degrees": [110.3, 114.7, 114.8], "iao_charge": -1.04, "iao_charge_in_the_clean_stack": -1.08}, {"atom": "O101", "bonds_angstrom": {"Al192": 1.777, "Al144": 1.916, "Al149": 2.008, "Zn274": 2.08}, "bond_angles_degrees": [76.9, 87.6, 94.3, 94.5, 138.3, 144.6], "iao_charge": -0.95, "iao_charge_in_the_clean_stack": -0.89}], "new_bonds_angstrom": {"O101–Zn274": 2.08, "Al176–O236": 2.01, "Al186–O247": 1.83, "O207–Zn274": 1.98, "O216–Zn274": 2.27, "O256–Zn274": 2.12, "O261–Zn274": 2.03}, "broken_bonds_angstrom": {"Ga9–O104": 2.64, "Zn24–O247": 2.49, "Zn38–O269": 2.89, "O101–Al146": 2.82, "Al149–O257": 2.67, "Al176–O256": 2.45, "Al186–O261": 3.04}, "largest_move_of_a_host_atom_angstrom": {"within 5 Å": 0.86, "beyond": 0.34}, "included_correction_for_periodic_images_eV": 0.19, "near_atoms_angstrom": {"Zn274": [0.0, 0.0, 0.0], "O207": [0.34, 0.39, 1.91], "O261": [-1.57, 0.69, -1.08], "O101": [1.03, 0.89, -1.57], "O256": [0.09, -1.98, 0.75], "O216": [2.22, -0.45, 0.09], "Al192": [-0.49, 1.71, -2.01], "O273": [0.74, -1.84, -1.84], "Al176": [1.96, -0.81, 1.82], "Al167": [-1.72, -2.02, 1.01], "O262": [1.67, 2.29, 0.56], "O206": [-2.65, -0.47, 1.08], "Al144": [2.14, -0.63, -1.91], "Al149": [2.67, 1.28, -0.49], "O230": [-2.05, -2.02, -0.93], "Al179": [0.86, -2.99, -0.48], "Al186": [-1.01, -2.04, -2.28], "O104": [-1.04, -0.98, -3.65], "O269": [-0.32, 1.78, -3.75], "O255": [1.93, -0.39, -3.82], "Al146": [1.25, 1.17, -4.37], "Zn24": [0.76, -1.93, -4.25], "Zn38": [-2.47, -0.06, -4.3], "O247": [-0.99, -3.49, -3.39], "Al157": [-0.52, -4.96, -2.53], "O203": [2.17, -3.22, -4.06], "Zn48": [-0.83, 3.56, -4.41], "O118": [-3.89, 1.18, -4.47], "Ga9": [-1.67, -3.12, -5.06], "O237": [-0.18, -2.37, -5.98], "O77": [-3.31, -2.25, -5.05], "O102": [-2.27, -0.08, -6.26], "O258": [-2.08, -4.67, -5.88]}}, "change of HSE06's formation energy in a cell of twice the area, eV": 0.3, "higher_forms_without_the_electronic_search": {"HSE06": [{"eV_higher": 0.13, "net_spin_moment_mu_B": 0, "new_bonds_angstrom": {"Al176–O236": 2.11, "Al186–O247": 1.83, "O207–Zn274": 2.0, "O216–Zn274": 2.06, "O256–Zn274": 2.22, "O261–Zn274": 1.96}, "broken_bonds_angstrom": {"Ga9–O104": 2.53, "Zn24–O247": 2.49, "Al186–O261": 3.07}}], "r²SCAN": [{"eV_higher": 0.09, "net_spin_moment_mu_B": 0, "new_bonds_angstrom": {"Al176–O236": 2.13, "Al186–O247": 1.84, "O207–Zn274": 1.99, "O216–Zn274": 2.06, "O256–Zn274": 2.29, "O261–Zn274": 1.95}, "broken_bonds_angstrom": {"Ga9–O104": 2.58, "Zn24–O247": 2.48, "Al186–O261": 3.05}}, {"eV_higher": 0.18, "net_spin_moment_mu_B": 0, "new_bonds_angstrom": {"O70–Al164": 1.93, "Al186–O247": 1.85, "O206–Zn274": 2.01, "O207–Zn274": 1.89, "O210–Zn274": 2.1, "O261–Zn274": 1.93}, "broken_bonds_angstrom": {"Ga9–O104": 2.75, "Zn24–O247": 2.41, "Al186–O261": 3.25}}, {"eV_higher": 0.22, "net_spin_moment_mu_B": 0, "new_bonds_angstrom": {"O101–Zn274": 1.99, "Al176–O236": 2.04, "O207–Zn274": 1.93, "O216–Zn274": 2.09, "O256–Zn274": 2.14}, "broken_bonds_angstrom": {"O101–Al146": 2.81, "Al176–O256": 2.56}}]}}], "charges_tried_and_not_held": {"HSE06": {"+1": "an electron lay in the stack's own empty states, wholly or in part"}, "r²SCAN": {"+1": "an electron lay in the stack's own empty states, wholly or in part", "0": "an electron lay in the stack's own empty states, wholly or in part"}}, "agreement_of_the_functionals": {"formation_energies_of_one_sign": "1 of 1"}, "run_times": ["r²SCAN relaxation in our DFT code, 9 runs (273 to 274 atoms): 41 to 880 s each on 16 vCPUs (AMD EPYC, Intel Xeon).", "search of the defect's forms with the learned potential PET-MAD, 2 runs (274 atoms): 704 to 792 s each on 16 vCPUs (AMD EPYC).", "r²SCAN single point with a search for lower states in our DFT code, 2 runs (273 to 274 atoms): 156 to 193 s each on 16 vCPUs (AMD EPYC).", "r²SCAN rough single points on the proposed forms in our DFT code, 5 runs (274 atoms): 129 to 175 s each on 16 vCPUs (AMD EPYC 9755, Intel Xeon, Intel Xeon 6975P-C).", "relaxations with a learned potential, and not DFT, 2 runs (274 atoms): 10 to 11 s each on one shared H100.", "HSE06 relaxation in our DFT code (273 atoms): 400 s on 16 vCPUs (AMD EPYC).", "HSE06 single point with a search for lower states in our DFT code (273 atoms): 607 s on 32 vCPUs (AMD EPYC).", "HSE06 relaxation in our DFT code, 4 runs (274 to 547 atoms): 21 to 47 s each on one H100.", "HSE06 single point with a search for lower states in our DFT code (274 atoms): 44 s on one H100.", "HISS single point with a search for lower states in our DFT code (274 atoms): 53 s on one H100.", "HISS single point with a search for lower states in our DFT code (273 atoms): 625 s on 32 vCPUs (AMD EPYC).", "TASK single point with a search for lower states in our DFT code (274 atoms): 13 s on one H100.", "TASK single point with a search for lower states in our DFT code (273 atoms): 135 s on 16 vCPUs (AMD EPYC).", "r²SCAN relaxation in our DFT code (273 atoms): 15 s on one H100.", "HSE06 relaxation in our DFT code (546 atoms): 30 s on one H200."]}